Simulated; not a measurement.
{"material": "amorphous SiO₂/largely crystalline HfO₂ with an oxide layer of 50% In and 50% Ti", "family": "dipole layers between amorphous silica and largely crystalline hafnia", "design": {"dopant": "In", "codopant": "Ti", "share": 50}, "added_cations_1e14_per_cm2": {"In": 3.63, "Ti": 3.63}, "method": "Learned potentials made this structure. NEP89 quenched the two films, and PET-MAD relaxed them, and then, with every mass set to 25 u, melted the middle of the stack at 5000 K, held it at 3200 K for 4.5 ps, cooled it to 1400 K in 9 ps and then to 100 K, and relaxed it. r²SCAN at 500 eV (PAW, Γ point, dipole correction) then relaxed it for up to 12 steps, towards 0.12 eV/Å. Atoms tagged 0 stayed where the potentials put them, and those tagged 2 moved as one body. The undoped stacks' and crystalline oxides' values were calculated beforehand in the DFT code, with the same PAW files. A threshold shift is the vacuum step of a blank, which is the same stack with a layer of HfO₂, less this stack's.", "check_against_measurements": "This method missed its check: for six elements, differences between mean shifts were 0.32 V off, where 0.25 was allowed and predicting no change gives 0.44. That supports a large change's direction, and not its size. The other quantities are unchecked. No measured shift was compared for In. Measured with Ti alone, in other stacks: about +0.25 V for 1 nm of its oxide (Maeng et al., Applied Physics Letters 96, 082905, 2010).", "limits": "There is no silicon channel, gate metal or fixed charge, and the layer was put at the interface by hand. The potentials have no explicit long-range electrostatics. PET-MAD's energies favour large dipoles more than r²SCAN's do, so it probably exaggerates differences between layers. The slab's free faces can set its gap. The melt's height is fixed by an assumed volume for each oxide, which the added thickness mostly repeats.", "note": "This is one small glass. Its step scatters from glass to glass by 0.6 to 1.2 V, depending on the layer, so only the mean of many is a prediction. A state's shares are as the DFT code divides it among the atoms, and another division would give other shares.", "zero_of_the_shifts": "The blank only adds HfO₂ to HfO₂, which should shift nothing, yet its vacuum step lies 0.26 ± 0.05 V from that of the stack with no layer, for an unknown cause. So the zero of these shifts is unsure by about that much, and those from the blank were mostly more negative than the measured ones. This layer's mean shift is negative from the blank and positive from the stack with no layer, so the calculation doesn't show which way it moves a threshold.", "threshold_shift_of_all_cells_V": {"mean": -0.048, "standard_error": 0.059, "cells": 126, "mean_from_the_stack_with_no_layer": 0.223}, "r2SCAN": {"vacuum_step_hafnia_less_silica_eV": -2.09, "slab_gap_eV": 3.251, "highest_filled_state_shares": {"O": 0.96, "Si": 0.03, "Hf": 0.0, "Ti": 0.0, "In": 0.0}, "lowest_empty_state_shares": {"O": 0.22, "Si": 0.0, "Hf": 0.04, "Ti": 0.69, "In": 0.06}, "threshold_shift_V": 0.59, "largest_force_left_eV_per_angstrom": 0.115, "dopants": {"In": {"effective_coordination_number": 4.3, "oxygen_bond_angstrom": 2.093, "share_of_its_oxygens_on_Si": 0.41, "share_of_its_oxygens_on_Hf": 0.71}, "Ti": {"effective_coordination_number": 4.85, "oxygen_bond_angstrom": 1.909, "share_of_its_oxygens_on_Si": 0.05, "share_of_its_oxygens_on_Hf": 0.95}}, "Si_O_Si_bridges": 42, "oxygens_on_one_Si": 12, "O_O_bonds": 0}, "structure_from_the_learned_potentials": {"cell_angstrom": [10.5, 10.5, 29.0], "elements": "O Si O O O O Si O O O Si O O O Si O O Si O Si O Si O O O Si O Si Si O Si Si O O O O Si O O O O O Si O O O O O Si Si Si Si O O O O O O O O Si O O Si Si Si O O Si O Si O O Hf O Hf Hf Hf Hf O Hf O Hf Hf O O Hf O Hf O Hf O Hf O O Hf O O O Hf O Hf O O O O O O O O O O Hf O O O O O O O O O O O Hf Hf Hf O Hf O O Hf O O O O Hf O Hf O Hf O O O Ti O Ti In Ti O O O In O In In Ti O O O O O O O O O", "tags": "0101000010011010010001010111010000100011110111101101010110111110100100111122112212211212121122221111122122211221212221111222122111121211122221211111111111111111111111", "positions_angstrom": [[2.121, 7.28, 5.159], [6.766, 8.935, 9.763], [10.264, 1.556, 7.894], [2.459, 2.97, 12.247], [2.691, 8.242, 7.648], [8.355, 8.876, 6.713], [4.831, 10.38, 6.042], [0.05, 10.174, 5.933], [5.754, 1.147, 11.202], [6.27, 8.581, 8.281], [0.687, 0.964, 6.67], [9.938, 9.36, 13.64], [1.424, 2.669, 9.872], [10.127, 7.461, 5.53], [8.476, 9.985, 13.881], [0.096, 8.623, 7.946], [5.405, 4.219, 6.309], [4.791, 5.415, 10.067], [1.073, 3.748, 7.499], [0.381, 2.865, 8.653], [3.674, 9.359, 5.464], [9.022, 3.625, 10.822], [3.021, 3.514, 5.636], [7.706, 7.641, 10.128], [0.8, 4.905, 5.175], [3.91, 3.748, 12.272], [0.697, 4.46, 20.256], [2.357, 3.055, 16.72], [0.868, 6.426, 5.742], [4.361, 3.96, 10.691], [1.425, 3.586, 5.923], [3.498, 0.993, 8.265], [4.831, 1.484, 5.568], [4.603, 10.494, 7.635], [7.632, 10.315, 9.971], [6.742, 6.724, 6.551], [9.913, 8.779, 6.483], [4.023, 2.496, 7.867], [3.535, 0.618, 9.836], [1.474, 5.116, 11.052], [7.835, 0.165, 12.546], [8.429, 5.114, 11.091], [6.857, 8.356, 6.795], [3.579, 6.462, 10.216], [2.055, 7.556, 12.206], [9.599, 3.635, 9.304], [5.977, 5.888, 11.032], [1.055, 6.288, 7.361], [2.131, 6.588, 10.911], [7.475, 6.422, 11.17], [1.317, 7.613, 8.251], [6.677, 7.543, 13.864], [0.813, 2.128, 5.52], [7.995, 5.734, 16.564], [2.126, 0.716, 7.413], [3.702, 10.403, 12.336], [1.256, 1.859, 16.696], [6.137, 9.443, 5.799], [8.012, 2.368, 10.999], [1.242, 7.375, 9.816], [4.556, 0.057, 10.992], [10.285, 3.336, 11.827], [3.642, 5.233, 12.837], [5.452, 5.758, 6.922], [7.353, 0.898, 11.175], [3.242, 7.932, 6.13], [4.287, 6.706, 6.315], [5.379, 9.168, 10.617], [4.372, 2.923, 6.324], [5.309, 5.519, 8.528], [1.305, 3.521, 11.268], [4.926, 2.952, 13.227], [9.47, 6.812, 19.011], [7.813, 0.449, 18.687], [2.609, 3.364, 21.82], [4.359, 4.778, 22.306], [4.599, 5.947, 18.593], [0.587, 5.175, 15.151], [4.359, 10.025, 22.319], [6.113, 5.89, 22.026], [6.134, 3.105, 19.62], [9.608, 3.36, 21.824], [0.859, 4.775, 22.306], [0.628, 0.562, 18.103], [2.183, 6.835, 15.122], [2.608, 0.638, 22.023], [9.882, 8.554, 19.798], [4.358, 8.651, 23.791], [0.963, 8.066, 13.733], [7.855, 3.402, 23.779], [0.883, 5.741, 18.679], [2.221, 3.935, 18.127], [9.61, 2.109, 23.408], [2.608, 8.612, 21.836], [4.355, 3.406, 23.777], [0.86, 10.024, 22.319], [3.864, 2.39, 16.781], [7.801, 4.516, 20.228], [6.836, 3.252, 15.55], [8.672, 2.383, 15.898], [6.22, 4.486, 18.059], [7.861, 4.776, 22.309], [0.858, 6.21, 23.837], [7.834, 9.487, 20.226], [4.359, 0.967, 23.836], [6.106, 3.366, 21.822], [6.106, 8.613, 21.836], [0.498, 1.948, 19.623], [2.278, 4.03, 15.436], [0.86, 0.966, 23.838], [0.862, 3.404, 23.777], [9.447, 9.79, 18.269], [2.609, 7.357, 23.415], [4.516, 4.595, 20.067], [7.864, 6.21, 23.84], [9.609, 0.633, 22.028], [6.111, 0.638, 22.026], [9.55, 4.224, 18.354], [0.9, 9.876, 20.178], [1.227, 8.981, 17.709], [2.702, 6.706, 18.023], [9.61, 5.888, 22.022], [9.607, 8.609, 21.835], [4.359, 6.211, 23.835], [4.565, 0.546, 17.906], [7.858, 10.023, 22.321], [6.109, 2.114, 23.407], [3.785, 9.011, 17.458], [2.649, 8.752, 19.526], [9.842, 3.632, 15.093], [1.147, 7.366, 19.927], [2.61, 2.114, 23.405], [6.372, 1.719, 17.941], [2.608, 5.89, 22.021], [4.495, 1.964, 19.57], [0.314, 6.048, 16.82], [7.991, 5.642, 18.564], [7.859, 0.964, 23.841], [9.61, 7.356, 23.415], [0.859, 8.651, 23.791], [6.111, 7.359, 23.417], [6.446, 7.004, 18.903], [7.854, 8.65, 23.793], [2.62, 0.528, 18.636], [2.405, 8.175, 16.633], [6.172, 9.732, 18.341], [6.5, 5.026, 16.062], [2.547, 2.633, 19.828], [5.875, 8.607, 19.839], [4.418, 9.837, 20.16], [7.44, 8.836, 14.489], [4.285, 7.462, 19.901], [4.052, 6.148, 14.528], [2.229, 9.26, 15.007], [4.078, 9.742, 14.172], [5.052, 2.242, 15.063], [9.618, 3.176, 19.833], [8.505, 0.699, 14.965], [9.219, 1.621, 17.633], [7.966, 1.988, 19.992], [5.067, 7.952, 13.842], [4.764, 5.752, 16.464], [4.966, 0.31, 15.683], [6.42, 6.048, 14.502], [7.561, 7.212, 12.574], [10.407, 6.455, 13.834]]}, "structure_after_r2SCAN": {"cell_angstrom": [10.5, 10.5, 29.0], "elements": "O Si O O O O Si O O O Si O O O Si O O Si O Si O Si O O O Si O Si Si O Si Si O O O O Si O O O O O Si O O O O O Si Si Si Si O O O O O O O O Si O O Si Si Si O O Si O Si O O Hf O Hf Hf Hf Hf O Hf O Hf Hf O O Hf O Hf O Hf O Hf O O Hf O O O Hf O Hf O O O O O O O O O O Hf O O O O O O O O O O O Hf Hf Hf O Hf O O Hf O O O O Hf O Hf O Hf O O O Ti O Ti In Ti O O O In O In In Ti O O O O O O O O O", "tags": "0101000010011010010001010111010000100011110111101101010110111110100100111122112212211212121122221111122122211221212221111222122111121211122221211111111111111111111111", "positions_angstrom": [[2.121, 7.28, 5.159], [6.791, 8.989, 9.738], [10.264, 1.556, 7.894], [2.504, 3.046, 12.268], [2.691, 8.242, 7.648], [8.355, 8.876, 6.713], [4.831, 10.38, 6.042], [0.05, 10.174, 5.933], [5.784, 1.181, 11.222], [6.27, 8.581, 8.281], [0.687, 0.964, 6.67], [10.151, 9.507, 13.531], [1.437, 2.708, 9.876], [10.127, 7.461, 5.53], [8.666, 10.078, 13.768], [0.096, 8.623, 7.946], [5.405, 4.219, 6.309], [4.838, 5.457, 10.081], [1.073, 3.748, 7.499], [0.381, 2.865, 8.653], [3.674, 9.359, 5.464], [9.05, 3.673, 10.814], [3.021, 3.514, 5.636], [7.769, 7.729, 10.123], [0.8, 4.905, 5.175], [3.967, 3.805, 12.34], [0.88, 4.592, 20.346], [2.529, 3.198, 16.808], [0.868, 6.426, 5.742], [4.443, 4.021, 10.768], [1.425, 3.586, 5.923], [3.498, 0.993, 8.265], [4.831, 1.484, 5.568], [4.603, 10.494, 7.635], [7.62, 10.402, 9.874], [6.742, 6.724, 6.551], [9.913, 8.779, 6.483], [4.023, 2.496, 7.867], [3.557, 0.634, 9.845], [1.519, 5.164, 11.094], [7.925, 0.139, 12.436], [8.462, 5.168, 11.065], [6.857, 8.356, 6.795], [3.611, 6.485, 10.215], [2.154, 7.606, 12.199], [9.606, 3.65, 9.293], [6.025, 6.0, 11.013], [1.055, 6.288, 7.361], [2.17, 6.632, 10.907], [7.533, 6.497, 11.148], [1.317, 7.613, 8.251], [6.868, 7.646, 13.889], [0.813, 2.128, 5.52], [8.166, 5.916, 16.659], [2.126, 0.716, 7.413], [3.757, 10.396, 12.36], [1.415, 2.014, 16.767], [6.137, 9.443, 5.799], [8.035, 2.42, 11.007], [1.258, 7.394, 9.82], [4.589, 0.085, 11.0], [10.315, 3.39, 11.818], [3.729, 5.284, 12.941], [5.452, 5.758, 6.922], [7.383, 0.941, 11.123], [3.242, 7.932, 6.13], [4.287, 6.706, 6.315], [5.424, 9.208, 10.619], [4.372, 2.923, 6.324], [5.309, 5.519, 8.528], [1.344, 3.566, 11.274], [4.973, 2.975, 13.292], [9.654, 6.944, 19.11], [7.984, 0.602, 18.732], [2.781, 3.503, 21.919], [4.531, 4.917, 22.405], [4.794, 6.103, 18.673], [0.799, 5.346, 15.205], [4.531, 10.164, 22.418], [6.286, 6.029, 22.124], [6.284, 3.25, 19.711], [9.78, 3.499, 21.923], [1.031, 4.914, 22.405], [0.787, 0.69, 18.141], [2.391, 6.972, 15.181], [2.781, 0.777, 22.122], [10.052, 8.691, 19.9], [4.53, 8.79, 23.89], [1.176, 8.239, 13.745], [8.027, 3.542, 23.877], [1.074, 5.883, 18.754], [2.386, 4.072, 18.217], [9.782, 2.248, 23.507], [2.78, 8.751, 21.935], [4.528, 3.545, 23.876], [1.032, 10.163, 22.418], [4.023, 2.505, 16.892], [7.983, 4.658, 20.328], [7.037, 3.371, 15.606], [8.885, 2.483, 15.789], [6.409, 4.626, 18.148], [8.033, 4.915, 22.408], [1.031, 6.349, 23.936], [8.001, 9.658, 20.315], [4.532, 1.106, 23.935], [6.278, 3.505, 21.921], [6.279, 8.752, 21.935], [0.605, 2.074, 19.652], [2.49, 4.181, 15.532], [1.032, 1.105, 23.936], [1.034, 3.543, 23.875], [9.628, 9.926, 18.381], [2.782, 7.496, 23.514], [4.709, 4.77, 20.156], [8.037, 6.349, 23.938], [9.781, 0.772, 22.127], [6.283, 0.777, 22.124], [9.705, 4.344, 18.447], [1.07, 10.008, 20.276], [1.407, 9.122, 17.762], [2.891, 6.847, 18.101], [9.782, 6.027, 22.12], [9.779, 8.748, 21.933], [4.531, 6.35, 23.934], [4.718, 0.687, 18.021], [8.03, 10.162, 22.42], [6.282, 2.253, 23.505], [3.957, 9.162, 17.565], [2.821, 8.897, 19.604], [10.065, 3.799, 15.107], [1.33, 7.512, 19.997], [2.782, 2.253, 23.504], [6.483, 1.861, 18.084], [2.78, 6.029, 22.12], [4.618, 2.14, 19.688], [0.502, 6.138, 16.903], [8.174, 5.779, 18.651], [8.032, 1.104, 23.94], [9.783, 7.495, 23.514], [1.032, 8.79, 23.89], [6.283, 7.498, 23.516], [6.645, 7.145, 19.023], [8.027, 8.789, 23.891], [2.766, 0.671, 18.729], [2.606, 8.324, 16.698], [6.356, 9.86, 18.412], [6.704, 5.162, 16.133], [2.661, 2.765, 19.919], [6.07, 8.763, 19.92], [4.597, 9.998, 20.244], [7.694, 8.922, 14.469], [4.469, 7.63, 19.958], [4.24, 6.245, 14.583], [2.437, 9.404, 15.078], [4.289, 9.903, 14.222], [5.214, 2.4, 15.173], [9.771, 3.343, 19.948], [8.71, 0.857, 14.774], [9.324, 1.67, 17.519], [8.163, 2.136, 20.03], [5.264, 8.076, 13.934], [4.978, 5.901, 16.537], [5.153, 0.449, 15.764], [6.63, 6.161, 14.567], [7.662, 7.26, 12.562], [10.573, 6.686, 13.975]]}, "run_times": ["melt and quench of 2 cells with the learned potential PET-MAD, 64 runs (166 atoms): 2,006 to 6,057 s each on 4 vCPUs (AMD EPYC, Intel Xeon).", "r²SCAN relaxation, 127 runs (166 atoms): 87 to 971 s each on 16 vCPUs (AMD EPYC, Intel Xeon).", "HSE06 single point, 4 runs (166 atoms): 554 to 1,938 s each on 16 vCPUs (AMD EPYC, Intel Xeon)."]}